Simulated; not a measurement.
{"formula": "PdCr2Te6", "space_group": "P-31m", "property": "magnetic ground state among collinear orders", "method": {"name": "r²SCAN+rVV10", "program": "dft", "known_error": "On metals of V to Ni other than oxides and halides in our tests, it told rightly whether a magnet has a net moment or is an antiferromagnet in 82 of 96, made strong magnets' net moments 14% too large on average, and gave moments to 13 of 22 that have no magnetic order. Its competing phases and elements may have used any of our builds. Put on one zero, their energies agreed within 0.13 meV per atom in nine of ten, but about one magnetic run in fifty ended in another state."}, "notes": ["The moments are spins alone, and a site's is that within a sphere whose radius is about 0.4 of its atom's shortest bond.", "The values with spin–orbit coupling rest on a further run, with no atom moved and the spins started along c. All the others leave it out.", "Plain r²SCAN's moments in the antiferromagnetic metals that we tested were about right where the measured ones are large, but 1 to 2 μB too high where those are about 2 μB or less. Plain r²SCAN also gives moments, small or large, to many metals that have no magnetic order."], "caution": "Some of these results are doubtful; see the notes after them.", "values": {"magnetic_order": "antiferromagnetic", "kind_of_order_is_decided_in_this_method": true, "net_moment_μB_per_formula_unit": 0.0, "site_moments_μB": {"Pd": [0.05, -0.05], "Cr": [3.05, -3.05], "Te": [0.11, -0.11]}, "with_spin_orbit": {"sizes_of_spin_moments_μB": {"Cr": 3.06}}, "without_it_on_the_same_k_points": {"sizes_of_spin_moments_μB": {"Cr": 3.05}}, "list_of_orders": [{"order": "the ground state's order (spins opposed in none of the Cr–Cr pairs at 3.92 Å and all at 5.82 Å)", "energy_meV_per_magnetic_atom": -2.9}, {"order": "parallel spins", "energy_meV_per_magnetic_atom": 0}, {"order": "spins opposed in 1/3 of the Cr–Cr pairs at 3.92 Å and none at 5.82 Å", "energy_meV_per_magnetic_atom": 15.5}, {"order": "spins opposed in 1/3 of the Cr–Cr pairs at 3.92 Å and all at 5.82 Å", "energy_meV_per_magnetic_atom": 25}, {"order": "spins opposed in all of the Cr–Cr pairs at 3.92 Å and all at 5.82 Å", "energy_meV_per_magnetic_atom": 56}]}, "structure": {"cell": {"a": 6.815, "c": 5.756}, "sites": [["Pd", "1a", 0, 0, 0], ["Cr", "2c", "1/3", "2/3", 0], ["Te", "6k", 0.3348, 0, 0.2548]], "relaxed_in": "r²SCAN+rVV10", "starting_structure": "a calculated one from the Alexandria database"}, "ground_state": {"method": "r²SCAN+rVV10", "program": "dft", "energy_above_hull_meV_per_atom": 26}, "notes_on_the_results": {"notes": ["By their coarse meshes of k-points, the list's energies can be several meV off.", "Spins are parallel out to 3.93 Å, and opposed in all of the Cr–Cr pairs at 5.76 Å and in none at 6.82 Å. The spins form alternating (001) layers, 5.8 Å apart.", "This is the lowest state found from nine collinear starts. The list's distances and energies, per Cr, are from rougher runs with fewer k-points, on the structure relaxed from parallel spins. With the two compared states relaxed and with the full k-points, this state lies 4.6 meV per Cr below parallel spins. The list leaves out further states, from +54 up."]}}